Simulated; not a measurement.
{"formula": "Ta6RhIr5", "space_group": "Immm", "property": "relaxed structure and formation energy", "method": {"name": "r²SCAN", "program": "dft", "known_error": "On alloys and other crystals with few anions or none in our tests, it missed measured formation enthalpies by 0.05 eV per atom and volumes by 1.5% on average. Its competing phases and elements may have used any of our builds. Put on one zero, their energies agreed within 0.13 meV per atom in nine of ten, but about one magnetic run in fifty ended in another state."}, "notes": ["A learned potential took the relaxation's first steps, and DFT finished it. No distortion of lower symmetry was looked for, except any that an order of spins or orbitals brings, so the crystal may be unstable against one.", "The values with spin–orbit coupling rest on a further run, with no atom moved. All the others leave it out.", "The hull is built from a list of measured and predicted phases of these elements, in the same method. Most of those were relaxed by a learned potential and then loosely by DFT, which in a few left the potential's cell as it was.", "In our tests the cohesive energies of 22 transition metals missed by 0.4 eV per atom on average, and a compound carries its elements' errors in proportion.", "The states at the Fermi level are averaged over about 0.1 eV.", "A label such as Ta1 counts that element's sites, in the structure's order.", "The formation energy is relative to bcc Ta, fcc Rh and fcc Ir.", "Our list of phases has no other structure of this formula, so none was compared."], "values": {"formation_energy_eV_per_atom": -0.629, "energy_above_hull_meV_per_atom": 12, "cohesive_energy_eV_per_atom": 8.03, "band_gap_eV": 0.0, "states_at_fermi_level_per_eV_per_atom": 0.69, "unenhanced_sommerfeld_coefficient_mJ_per_K2_per_mol_of_atoms": 1.64, "density_g_per_cm3": 18.84, "volume_Å3_per_atom": 15.79, "magnetic_order": "none", "formation_energy_with_spin_orbit_eV_per_atom": -0.634, "band_gap_with_spin_orbit_eV": 0.0, "states_at_fermi_level_with_spin_orbit_per_eV_per_atom": 0.72, "dimensions_of_bonding": 3, "is_polar": false, "nearest_neighbours_Å": {"Ta–Ir": 2.78, "Ta–Rh": 2.79}, "neighbours": {"Ta1": "6 Ir (2 at 2.78, 2 at 2.79 and 2 at 2.80 Å), 2 Rh at 2.79 Å and 4 Ta at 2.87 Å [cuboctahedron]", "Ta2": "7 Ir (6 at 2.79 and 1 at 2.80 Å), 1 Rh at 2.79 Å and 4 Ta at 2.87 Å [cuboctahedron]", "Rh": "8 Ta at 2.79 Å and 4 Ir at 2.86 Å [cuboctahedron]", "Ir1": "8 Ta at 2.79 Å and 4 Ir at 2.87 Å [cuboctahedron]", "Ir2": "8 Ta (2 at 2.78, 4 at 2.79 and 2 at 2.80 Å), 2 Rh at 2.86 Å and 2 Ir at 2.88 Å [cuboctahedron]", "Ir3": "8 Ta (6 at 2.79 and 2 at 2.80 Å) and 4 Ir (2 at 2.87 and 2 at 2.88 Å) [cuboctahedron]"}, "lowest_mixture_of_other_formulas": [{"formula": "TaIr", "space_group": "Cmcm", "share_of_atoms": 0.792, "formation_energy_eV_per_atom": -0.652, "structure_is_by_analogy": true}, {"formula": "TaRh2", "space_group": "I4_1/amd", "share_of_atoms": 0.125, "formation_energy_eV_per_atom": -0.633, "structure_is_from": "our own calculations"}, {"formula": "Ta3Ir", "space_group": "Pm-3n", "share_of_atoms": 0.083, "formation_energy_eV_per_atom": -0.542, "structure_is_by_analogy": true}], "energy_above_that_mixture_meV_per_atom": 12}, "structure": {"cell": {"a": 4.056, "b": 7.679, "c": 12.169}, "sites": [["Ta", "4g", 0, 0.2497, 0], ["Ta", "8l", 0, 0.2501, 0.3332], ["Rh", "2b", 0, 0.5, 0.5], ["Ir", "2c", 0.5, 0.5, 0], ["Ir", "4i", 0, 0, 0.1657], ["Ir", "4j", 0.5, 0, 0.3332]], "relaxed_in": "r²SCAN", "before_relaxation": {"source": "a calculated one from the Alexandria database", "space_group": "Immm", "cell": {"a": 4.069, "b": 7.736, "c": 12.285}, "sites": [["Ta", "4g", 0, 0.2499, 0], ["Ta", "8l", 0, 0.2501, 0.3332], ["Rh", "2b", 0, 0.5, 0.5], ["Ir", "2c", 0.5, 0.5, 0], ["Ir", "4i", 0, 0, 0.166], ["Ir", "4j", 0.5, 0, 0.3334]]}}, "notes_on_the_results": {"notes": ["The TaIr in the mixture lies 11 meV per atom below a measured form, which is in space group Pmma (COD 1523600).", "No lower state came from starting with parallel or opposed spins."]}, "run_times": {"relaxation_and_ground_state": ["The learned potential PET-MAD, first guess at the structure, which DFT may not use (12 atoms): 14 s on 4 vCPUs (AMD EPYC).", "r²SCAN single point, 9 runs (12 atoms): from 12 s (192 k-points, light settings) to 36 s (189 k-points, spin-polarised, light settings) on 4 vCPUs (AMD EPYC), summing to 3.7 min.", "r²SCAN single point, 3 runs: from 14 s (12 atoms, 540 k-points) to 27 s (24 atoms, 96 k-points, spin-polarised, light settings) on 16 vCPUs, summing to 63 s.", "r²SCAN relaxation, 2 runs (12 atoms): 11 s (189 k-points, 5 steps) and 24 s (540 k-points, 4 steps) on 16 vCPUs (AMD EPYC).", "r²SCAN single point with band energies (12 atoms, 288 k-points, bands at 193 k-points): 17 s on 16 vCPUs (AMD EPYC).", "r²SCAN single point with density of states (12 atoms, 128 k-points, 1,024-point k-mesh for the density of states): 11 s on 16 vCPUs (AMD EPYC).", "r²SCAN+SOC single point with density of states (12 atoms, 128 k-points, 1,024-point k-mesh for the density of states): 37 s on 16 vCPUs (AMD EPYC).", "Together these used 59 vCPU-minutes."]}}